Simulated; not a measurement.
{"formula": "ErRuSi", "space_group": "Pnma", "property": "surface energy and work function", "of": {"face": "(1 0 1)", "termination": "Er, with ErSi at 0.13 Å beneath it as cut"}, "method": {"name": "r²SCAN on a slab", "program": "our DFT code", "known_error": "In our r²SCAN tests, work functions were 0.2 eV too low on average and up to 0.7 (37 faces of 16 crystals), and five elements' mean surface energies within 21% of measurement; compounds' are untested."}, "notes": ["The surface stress is rough: in our test on one face of a metal, it went from 0.8 to 1.9 N/m with the mesh and the thickness.", "The cut breaks 14.2 Er–Er (3.41 to 3.57 Å), 14.2 Er–Ru (2.91 to 3.40 Å), 14.2 Er–Si (2.99 to 3.02 Å) and 4.7 Ru–Si (2.53 Å) bonds per nm², for the two new faces together.", "The slab is bare and stoichiometric. A learned potential (PET-OMat) chose its cut and starting positions, from which r²SCAN relaxed it. A reconstruction may have been missed, and no other thickness was tried.", "The remaining notes are on the crystal's structure and ground state.", "Er is calculated as trivalent, with its 4f electrons held in the core, so their moment and levels are left out. Its PAW file is pslibrary's, regenerated with an added f projector that was set by agreement with VASP."], "caution": "The crystal's structure or ground state is in some doubt; see the notes after the results.", "values": {"surface_energy_J_per_m2": 1.37, "work_function_eV": 3.08, "tensile_surface_stress_averaged_over_directions_N_per_m": 1.8, "outer_atoms_move_out_from_slab_middle_A": {"Er": -0.08}}, "structure": {"cell": {"a": 6.917, "b": 4.292, "c": 7.029}, "sites": [["Er", "4c", 0.0138, 0.25, 0.1878], ["Ru", "4c", 0.3465, 0.25, 0.934], ["Si", "4c", 0.1962, 0.25, 0.6064]], "relaxed_in": "r²SCAN", "starting_structure": "a calculated one from the Materials Project", "slab": {"atoms": 36, "thickness_A": 14.8, "surface_cell": {"a": 4.29, "b": 9.86, "gamma": 90.0}}}, "ground_state": {"method": "r²SCAN", "program": "our DFT code", "energy_above_hull_meV_per_atom": 0, "magnetic_order_without_4f_moments": "none"}, "notes_on_the_results": {"notes": ["The remaining notes are on the crystal's structure and ground state.", "Learned potentials relaxed some other structures of this formula and put them higher, and DFT didn't calculate them, so one may still be lower."]}, "run_times": {"this_property": ["The learned potential PET-OMat, first guess at the structure, which DFT may not use (12 atoms): 6 s on 4 vCPUs (Intel Xeon).", "The learned potential PET-OMat, screening and relaxations of candidate slabs, 3 runs (at most 112 atoms): from 39 s (1 face) to 3.3 min (14 faces) on 16 vCPUs (AMD EPYC), summing to 4.7 min.", "Our DFT code, r²SCAN relaxation in a fixed cell, 3 runs (cell with vacuum): from 28 s (24 atoms, 54 k-points, 6 steps) to 49 s (36 atoms, 36 k-points, 6 steps) on 16 vCPUs (AMD EPYC), summing to 2.0 min.", "Our DFT code, r²SCAN single point, 6 runs: from 17 s (12 atoms, 1,040 k-points) to 55 s (36 atoms, 78 k-points, cell with vacuum) on 16 vCPUs (AMD EPYC), summing to 3.0 min.", "Together these used 2.6 vCPU-hours.", "These runs were for 3 cuts of its faces together."]}}